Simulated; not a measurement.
{"material": "amorphous Sn₆₈In₁₅Ge₁₂Si₅ oxide", "family": "amorphous oxide semiconductors", "design": {"base": "Sn", "second": "Si", "second_percent": 5, "third": "Ge", "third_percent": 12, "fourth": "In", "fourth_percent": 15}, "nominal_atomic_percent": {"Ge": 4.1, "In": 5.13, "O": 65.81, "Si": 1.71, "Sn": 23.25}, "method": "One cell of this glass, which learned potentials quenched from the melt and DFT then relaxed. One cell's values scatter about the glass's. Springs kept the hot anions from pairing. So fast a quench leaves more disorder than a real glass has, and the composition may really crystallise or unmix. VASP then calculated the cells in r²SCAN+rVV10 at one k-point, without spin. A cell counts as relaxed if no force is over 0.15 eV/Å. A learned potential proposes how the ions follow a strain or a field, and directions in which it slides are pinned. That can leave one cell's modulus a fifth too high. The moduli are Voigt's averages, an upper bound. Neighbours are counted within 1.32 times the cation's usual distance to its three nearest anions, and their means are over the cations. The mean bond length averages each kind of bond's median. The formation energy is from the elements' crystals and molecules, whose runs had their own cutoff and k-meshes, with no correction. The electrons' responses are plain r²SCAN's. ε∞ is from our DFT code, by perturbation theory on a 3×3×3 mesh, with the cells as VASP had relaxed them. The ions' part of κ is VASP's, with Born charges from a finite field at one k-point. The spectrum is VASP's, of independent electrons on a 3×3×3 mesh, with the empty bands raised by HSE06's shift. Tauc's line is fitted where α is 30,000 to 200,000 per cm, and no gap is given where it ends well below the cells' lowest transitions. The index is at 633 nm, from our DFT code's ε∞, with that spectrum's dispersion.", "check_against_measurements": {"summary": "Against measurements on dense films and bulk glasses of oxides and oxynitrides, this method's mean error, and its root-mean-square error in a change, were: density 1% low and 5% (45 cases); Young's modulus 18% low and 21% (29 cases); index 1% high and 3% (34 cases); dielectric constant κ 3% low and 37% (76 cases); Tauc gap 13% low and 23% (31 cases, and 1 with no value). Over amorphous materials of all sorts, they were 1% high and 2% for 50 bond lengths, and 1% high and 13% for 53 coordination numbers. No formation energy or thermal conductivity was compared. Those cases had ε∞ from VASP's finite field at one k-point, so the index and κ with our DFT code's ε∞ haven't been compared with measurements.", "properties": {"density": {"bar": "met", "least_change_taken_as_resolved": "12%"}, "Young's modulus": {"bar": "missed, with an error in a change of 21% (23% among films), against a bar of 11% and 64% for predicting no change", "least_change_taken_as_resolved": "26%"}, "refractive index": {"bar": "missed, with an error in a change of 4.1% among films, against a bar of 3.5% and 19% for predicting no change", "least_change_taken_as_resolved": "7%"}, "dielectric constant κ": {"bar": "missed, with an error in a change of 37% (45% among films), against a bar of 15% and 90% for predicting no change", "least_change_taken_as_resolved": "57%"}, "mean bond length": {"bar": "missed, with an error in a change of 2.7% among films, against a bar of 2% and 22% for predicting no change", "least_change_taken_as_resolved": "4%"}, "mean coordination number": {"bar": "missed, with an error in a change of 13% (15% among films), against a bar of 10% and 69% for predicting no change", "least_change_taken_as_resolved": "17%"}}}, "atoms_in_the_cell": {"Ge": 4, "In": 4, "O": 66, "Si": 2, "Sn": 24}, "density_g_per_cm3": 6.028, "youngs_modulus_gpa": 107.336, "mean_coordination": 5.618, "mean_bond_length_angstrom": 2.034, "formation_energy_ev_per_atom": -1.794, "static_dielectric_constant": 14.707, "refractive_index": 2.055, "tauc_gap_ev": 2.582, "bulk_modulus_gpa": 108.102, "shear_modulus_gpa": 40.215, "electronic_dielectric_constant": 4.029, "hse06_gap_between_levels_at_gamma_ev": 2.263, "failures": [], "structure_from_the_learned_potential": {"cubic_cell_side_angstrom": 10.932, "positions_angstrom": {"Ge": [[0.993, 6.749, 0.07], [10.9, 10.408, 3.652], [0.995, 7.223, 7.005], [10.835, 3.726, 10.552]], "In": [[8.889, 5.686, 7.634], [1.913, 2.364, 2.682], [7.628, 3.867, 10.002], [1.365, 10.44, 6.654]], "O": [[7.515, 1.914, 9.15], [9.701, 4.011, 9.06], [8.143, 7.162, 6.246], [7.801, 8.582, 4.005], [9.456, 10.51, 4.668], [0.375, 2.857, 1.219], [6.28, 8.148, 10.671], [4.485, 8.468, 8.689], [2.175, 8.602, 7.115], [0.242, 2.16, 9.583], [0.285, 1.138, 3.266], [9.269, 10.84, 2.094], [4.307, 5.682, 9.648], [2.895, 0.392, 8.873], [2.444, 7.576, 10.805], [4.738, 6.737, 1.529], [9.683, 3.665, 3.418], [6.601, 10.479, 9.262], [7.88, 5.797, 2.554], [3.796, 3.446, 2.322], [7.279, 5.809, 0.009], [4.131, 9.615, 0.11], [5.297, 1.123, 10.886], [4.045, 3.491, 7.504], [6.694, 2.408, 6.248], [1.792, 3.29, 4.454], [8.163, 1.693, 3.657], [4.697, 9.71, 3.221], [0.951, 1.51, 6.661], [8.412, 2.157, 0.618], [0.508, 6.378, 1.761], [10.835, 8.928, 2.64], [6.232, 3.689, 2.97], [6.707, 10.7, 1.62], [4.491, 3.401, 5.001], [0.343, 10.305, 8.607], [9.087, 1.626, 6.725], [7.36, 4.716, 5.284], [9.059, 10.226, 10.231], [8.612, 7.936, 0.946], [2.442, 6.309, 7.761], [1.073, 5.114, 10.237], [8.413, 7.446, 9.175], [9.544, 4.589, 0.522], [5.841, 3.832, 0.309], [1.302, 6.576, 5.424], [10.524, 8.74, 6.673], [9.895, 6.579, 3.941], [1.169, 9.602, 4.645], [10.678, 6.742, 8.124], [7.11, 4.681, 8.109], [5.758, 6.384, 3.778], [8.351, 9.965, 7.498], [1.477, 3.802, 7.521], [5.118, 6.095, 6.43], [5.268, 0.116, 7.227], [0.665, 10.647, 0.717], [3.02, 1.176, 1.256], [10.835, 8.038, 10.429], [2.755, 3.108, 10.129], [9.757, 4.145, 6.343], [2.577, 7.52, 2.971], [6.804, 10.67, 5.199], [4.433, 8.625, 5.43], [4.949, 1.296, 3.42], [3.077, 0.664, 5.614]], "Si": [[7.673, 7.379, 10.663], [4.913, 2.958, 3.5]], "Sn": [[0.821, 7.507, 3.776], [8.464, 2.999, 5.221], [3.955, 7.494, 7.066], [7.682, 10.636, 3.388], [4.2, 2.756, 0.396], [4.788, 10.701, 5.215], [4.406, 7.475, 10.561], [7.471, 0.576, 10.72], [7.236, 0.805, 7.468], [4.642, 10.434, 9.171], [9.79, 5.357, 2.335], [1.299, 0.468, 10.006], [6.123, 5.289, 1.732], [4.64, 10.873, 1.596], [4.401, 7.734, 3.47], [2.638, 2.691, 6.107], [2.847, 4.621, 8.809], [8.684, 9.046, 5.804], [7.664, 6.523, 4.403], [10.02, 9.365, 0.839], [5.758, 4.23, 6.604], [9.616, 2.027, 2.206], [10.607, 2.769, 7.591], [9.791, 8.903, 8.699]]}}, "structure_relaxed_by_dft": {"cubic_cell_side_angstrom": 10.908, "positions_angstrom": {"Ge": [[0.993, 6.736, 0.054], [0.01, 10.398, 3.683], [0.987, 7.192, 7.011], [10.801, 3.715, 10.523]], "In": [[8.864, 5.68, 7.629], [1.906, 2.378, 2.666], [7.612, 3.851, 9.978], [1.418, 10.441, 6.683]], "O": [[7.484, 1.904, 9.114], [9.668, 4.002, 9.039], [8.098, 7.145, 6.242], [7.771, 8.561, 3.986], [9.443, 10.473, 4.66], [0.379, 2.842, 1.201], [6.27, 8.14, 10.713], [4.513, 8.423, 8.667], [2.17, 8.582, 7.134], [0.233, 2.15, 9.55], [0.289, 1.151, 3.266], [9.237, 10.827, 2.068], [4.274, 5.611, 9.714], [2.876, 0.342, 8.793], [2.447, 7.566, 10.772], [4.717, 6.706, 1.535], [9.663, 3.67, 3.397], [6.599, 10.421, 9.242], [7.851, 5.795, 2.55], [3.793, 3.459, 2.301], [7.255, 5.794, 0.008], [4.102, 9.597, 0.095], [5.271, 1.115, 10.829], [4.032, 3.472, 7.494], [6.67, 2.399, 6.218], [1.776, 3.315, 4.431], [8.145, 1.688, 3.646], [4.671, 9.683, 3.201], [0.934, 1.518, 6.609], [8.392, 2.157, 0.604], [0.506, 6.374, 1.749], [10.827, 8.927, 2.656], [6.239, 3.671, 2.955], [6.678, 10.689, 1.615], [4.476, 3.416, 4.98], [0.329, 10.314, 8.582], [9.063, 1.622, 6.698], [7.331, 4.703, 5.263], [9.041, 10.209, 10.221], [8.635, 7.894, 0.958], [2.452, 6.287, 7.76], [1.089, 5.086, 10.222], [8.392, 7.443, 9.163], [9.518, 4.587, 0.525], [5.842, 3.794, 0.312], [1.327, 6.559, 5.423], [10.496, 8.674, 6.668], [9.871, 6.58, 3.954], [1.2, 9.585, 4.676], [10.666, 6.678, 8.137], [7.08, 4.673, 8.094], [5.721, 6.357, 3.795], [8.339, 9.947, 7.466], [1.46, 3.807, 7.499], [5.108, 6.083, 6.433], [5.256, 0.117, 7.206], [0.68, 10.634, 0.72], [3.006, 1.171, 1.256], [10.832, 8.05, 10.391], [2.739, 3.041, 10.079], [9.729, 4.144, 6.318], [2.561, 7.504, 2.96], [6.783, 10.652, 5.177], [4.415, 8.617, 5.417], [4.924, 1.296, 3.405], [3.078, 0.688, 5.595]], "Si": [[7.664, 7.365, 10.657], [4.906, 2.958, 3.484]], "Sn": [[0.819, 7.492, 3.785], [8.442, 3.0, 5.194], [3.935, 7.482, 7.042], [7.675, 10.608, 3.374], [4.188, 2.752, 0.383], [4.775, 10.683, 5.189], [4.406, 7.448, 10.54], [7.449, 0.569, 10.692], [7.225, 0.804, 7.431], [4.641, 10.398, 9.139], [9.759, 5.373, 2.329], [1.316, 0.483, 9.984], [6.108, 5.267, 1.719], [4.62, 10.845, 1.576], [4.384, 7.71, 3.457], [2.622, 2.712, 6.08], [2.829, 4.596, 8.797], [8.675, 9.008, 5.786], [7.625, 6.511, 4.4], [10.018, 9.351, 0.851], [5.741, 4.216, 6.588], [9.595, 2.025, 2.193], [10.574, 2.764, 7.562], [9.762, 8.909, 8.689]]}}, "run_times": ["r²SCAN response to a field in our DFT code, 4 runs (97 to 102 atoms): 29 to 42 s each on one H100."]}